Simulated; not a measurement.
{"formula": "AgAu4", "space_group": "I4/m", "property": "plasma frequency and Fermi velocity", "method": {"name": "r²SCAN", "program": "The DFT code and BoltzTraP2 26.3.1", "known_error": "In our tests on 28 metals, its plasma frequencies missed the measured ones by 13% in the median and were mostly too high, most of all in the magnets Fe and FeSn, at 1.7 and 2.6 times the measured."}, "notes": ["BoltzTraP2 interpolated the bands from 914 irreducible k-points. The sums over the Fermi surface are at 300 K, without spin–orbit coupling. The plasma frequency is Drude's, unscreened. All electrons are taken to have one mean free path λ, which isn't calculated. Correlations that make electrons heavier are left out."], "structure": {"cell": {"a": 6.509, "c": 4.124}, "sites": [["Ag", "2a", 0, 0, 0], ["Au", "8h", 0.2004, 0.3997, 0]], "relaxed_in": "r²SCAN", "starting_structure": "a calculated one from the Alexandria database"}, "values": {"plasma_frequency_eV": 8.02, "rms_fermi_velocity_1e5_m_per_s": 12.9, "resistivity_times_mean_free_path_1e-16_ohm_m2": 10.1, "lowest_plasma_frequency_eV": 7.9, "highest_plasma_frequency_eV": 8.08, "resistivity_times_mean_free_path_along_best_axis_1e-16_ohm_m2": 9.87, "resistivity_times_mean_free_path_along_worst_axis_1e-16_ohm_m2": 10.4}, "ground_state": {"method": "r²SCAN", "program": "dft", "energy_above_hull_meV_per_atom": 4, "magnetic_order": "none"}, "notes_on_the_results": {"notes": ["The plasma frequency is 8.08 eV in the ab plane and 7.90 along c, with a root mean square of 8.02.", "The resistivity times λ is 9.87 × 10⁻¹⁶ Ω m² in the ab plane and 10.4 along c, with a harmonic mean of 10.1."]}, "run_times": {"this_property": ["r²SCAN single point with band energies, 4 runs (5 atoms, 500 k-points): from 11 s (bands at 125 k-points) to 15 s (bands at 320 k-points) on 4 vCPUs (AMD EPYC), summing to 55 s.", "r²SCAN single point with band energies (5 atoms, 500 k-points, bands at 914 k-points): 7 s on 16 vCPUs (AMD EPYC).", "BoltzTraP2, band interpolation and Boltzmann transport, 3 runs (5 atoms, 4 bands): from 7 s (125 irreducible k-points) to 9 s (914 irreducible k-points) on 4 vCPUs (AMD EPYC), summing to 23 s.", "Together these used 7.1 vCPU-minutes."]}}